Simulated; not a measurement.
{"formula": "BaHf2O5", "space_group": "C2/m", "property": "point defect", "of": {"defect": "N on O's site", "site": ["O", "4i", 0.2371, 0, 0.8993]}, "method": {"name": "HSE06 supercell at one k-point, with the atoms held where r²SCAN left them after a search in PBEsol, and corrected for its size", "program": "VASP 6.6.1, with our DFT code for the band gap and the permittivities, and pydefect 0.10.1 for the correction"}, "notes": ["Only the nearest neighbours are listed, so longer bonds may be left out.", "The remaining notes are on the crystal's structure and ground state.", "The gap in r²SCAN is typically 20 to 30% too narrow, by our tests."], "caution": "Some of these results are doubtful; see the notes after them.", "structure": {"cell": {"a": 18.239, "b": 4.098, "c": 9.808, "beta": 102.3}, "sites": [["Ba", "2a", 0, 0, 0], ["Ba", "4i", 0.1484, 0, 0.4995], ["Hf", "4i", 0.2919, 0, 0.1292], ["Hf", "4i", 0.3421, 0, 0.8177], ["Hf", "4i", 0.462, 0, 0.2918], ["O", "2d", 0, 0.5, 0.5], ["O", "4i", 0.0379, 0, 0.7226], ["O", "4i", 0.1765, 0, 0.1612], ["O", "4i", 0.2371, 0, 0.8993], ["O", "4i", 0.297, 0, 0.6213], ["O", "4i", 0.3501, 0, 0.3193], ["O", "4i", 0.3872, 0, 0.0605], ["O", "4i", 0.4489, 0, 0.8077]], "relaxed_in": "r²SCAN", "starting_structure": "a guess, made by putting other elements into another crystal's structure, and relaxing or resizing it with learned potentials"}, "values": {"host_band_gap_eV": 5.11, "stable_charges": null, "transition_levels": [{"charges": "0/-1", "above_valence_band_eV": null, "below_conduction_band_eV": null}]}, "ground_state": {"method": "r²SCAN", "program": "our DFT code", "energy_above_hull_meV_per_atom": 93, "magnetic_order": "none"}, "notes_on_the_results": {"notes": ["Charges from +1 to −1 were calculated, in a supercell of 72 atoms whose images lie 9.8 Å apart. There, at one mean-value k-point, away from Γ, VASP relaxed twelve defect structures with PBEsol, and then, with r²SCAN, the best at each charge that the defect held. A relaxation stops, often at its first step in the second functional, once it is predicted to gain under 4 meV more in the first or 8 meV in the second, and that gain is counted. One that runs out of steps may have up to 50 meV left. The size correction (after Kumagai and Oba) uses a static permittivity of 19 to 35 by axis. Of three sites it is on the one that is lowest at a charge of −1, by 0.98 and 1.73 eV in PBEsol. Its other charges were started only there, and on another site its levels may differ. Of the eight sites that O has, only three were calculated.", "VASP then ran HSE06 on two of the defect's structures and on the perfect cell, with the atoms held. Those are the states that were stable in r²SCAN or might become so, and the hybrid hasn't tested any other charge. The valence-band top is the perfect cell's highest level, moved by r²SCAN's step from its k-point to the true top, and the gap of 5.1 eV is HSE06's by our DFT code. These values leave out spin–orbit coupling, which hardly changes the ground state's gap.", "The study in r²SCAN has these doubts. A hole traps itself beside it by 0.91 eV, and in the perfect crystal by 0.78 eV, so the defect hardly binds it, and the energy and levels at a charge of 0 aren't counted. The hybrid ran only on its structures, so a level beside a charge of 0 isn't settled here either.", "As the Fermi level rises through the gap, the defect's charge seems to go from 0 to −1. (0/−1) isn't settled, and came out 0.60 eV above the valence-band top and 4.51 eV below the conduction-band bottom. No positive state was found to be stable in the gap (but no starting structure put a second hole into the first one's distortion).", "Counting from the valence-band top, the study from r²SCAN's energies, in the same gap, has (0/−1) at 0.91 eV. That study's energy at a charge of 0 isn't plain r²SCAN's, whose self-interaction tends to spread a carrier. The trapped hole's energy is taken from its orbital, as calculated in the same structure without that carrier. Not all of that study's levels are settled.", "At a charge of −1, it has 4 Hf at 2.07 to 2.18 Å, where O had 4 Hf at 2.12 to 2.26 Å. At a charge of 0, with one unpaired electron and 73% of the atoms' spin on one O, it has 4 Hf at 2.07 to 2.18 Å, where O had 4 Hf at 2.12 to 2.26 Å.", "With self-interaction taken out, the study in r²SCAN traps a hole 0.91 eV from the valence-band top, at a charge of 0. Methods can differ by half an eV or more on such a carrier, even on one structure.", "HSE06 often makes so wide a gap too narrow, by a few tenths of an eV or, in the widest, by over 2 eV, so levels may lie further from one edge or both than is given, and one just inside the true gap may be missed."], "on_the_method": {"known_error": "Only two deep acceptors' levels were checked, which were 0.06 and 0.13 eV deeper than measured."}}, "run_times": {"this_property": ["Our DFT code, r²SCAN single point (24 atoms, 24 k-points): 13 s on 4 vCPUs (AMD EPYC).", "Our DFT code, HSE06 single point with band energies (24 atoms, 25 k-points, bands at 2 k-points): 3.7 min on 16 vCPUs (Intel Xeon).", "Our DFT code, r²SCAN single point with band energies (24 atoms, 60 k-points, bands at 4 k-points): 11 s on 16 vCPUs (AMD EPYC).", "Our DFT code, r²SCAN DFPT Γ-point phonons, permittivity and Born charges with their ground state (24 atoms, 24 k-points, further k-points of its own for the field's response): 95 s on 16 vCPUs (AMD EPYC).", "pydefect, finite-size charge corrections, 21 runs: 2 to 4 s each on 4 vCPUs (AMD EPYC), summing to 51 s.", "Its runs, timed or not, include those on the perfect crystal, and the semilocal search for the defect's structures."]}}